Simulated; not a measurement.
{"series": "Ru(C2H5)Cp(CO)2* + O* → Ru(CH3CH)Cp(CO)2* + OH* (Cp is cyclopentadienyl, C5H5) on Ru(0001)", "what_changes": "the layer that covers the face", "about": "These values are gathered from the members' own records, and the series may have further members that aren't given here. A pair of members is compared in the methods that have both. The methods disagree on it if two put it in opposite orders, each by more than any stated margin, and it's otherwise too close to tell if one is within that margin. Signs are counted likewise. A percentage is null where the mean size is within the margin. Agreement between methods doesn't show that they're right.", "quantities": [{"quantity": "the top above the reactants, in eV", "methods_and_checks": ["Plane-wave PAW DFT. rev-vdW-DF2 made the structures and vibrations, from starts that learned potentials proposed, and r²SCAN+rVV10, optB88-vdW and RPBE are single points on those structures. optB88-vdW is close kin to rev-vdW-DF2, so their agreement shows little. RPBE has no dispersion, so it binds large fragments too weakly, to the slab and to each other. A star marks what is adsorbed. Energies are electronic, with no zero-point energy unless they say so. PET-MAD ran with D3 dispersion. A covered cell keeps its whole layer, and no barrier to getting through that is counted. Against 15 barriers of small molecules on Ru, Rh, Ir and NiAl, derived from measurements (three are those of functionals that match molecular beams, one of them RPBE), the mean absolute error was 0.41 eV (46% of the mean size) in rev-vdW-DF2, 0.50 (55%) in r²SCAN+rVV10, 0.35 (39%) in optB88-vdW and 0.16 (18%) in RPBE. On average rev-vdW-DF2 put the 7 from the gas 0.56 eV (77%) too low, the 5 splittings on the surface 0.29 eV (31%) too low and the 3 recombinations 0.28 eV (22%) too high. In rev-vdW-DF2, 29 differences between them of over 0.2 eV (0.87 on average) were 58% off, and 86% had the right sign. So rev-vdW-DF2 missed our pass mark (0.2 eV and 25%, with differences under 50% off and 85% right in sign). RPBE met it. Trends between faces are barely tested. No measured case had a halogen, a precursor or a large ligand, or was on Mo or a silicide. That check is of clean faces. Among spectators only two values were checked, water's binding among O on Ru and CO's barrier to burning among O on Rh (with 0.44 of a layer, against the measured 0.5), and the mean absolute error was 0.18 eV (20% of the mean size) in rev-vdW-DF2, 0.33 (37%) in r²SCAN+rVV10, 0.18 (21%) in optB88-vdW and 0.27 (30%) in RPBE. These are too few for a pass."], "members": [{"member": "none", "rev-vdW-DF2": 1.31, "r²SCAN+rVV10": 1.41, "optB88-vdW": 1.37, "RPBE": 1.48}, {"member": "O*, 8 in the cell, or 5.0 a nm²", "rev-vdW-DF2": 1.15, "r²SCAN+rVV10": 1.23, "optB88-vdW": 1.27, "RPBE": 1.32}, {"member": "O*, 12 in the cell, or 7.5 a nm²", "note": "Its own record lists doubts.", "rev-vdW-DF2": 1.52, "r²SCAN+rVV10": 1.47, "optB88-vdW": 1.59, "RPBE": 1.92}], "agreement": {"margin": 0.05, "all methods but RPBE": {"on_each_member's_sign": {"agree": 3, "disagree": 0}, "on_each_pair's_order": {"agree": 3, "disagree": 0}}, "all methods": {"on_each_member's_sign": {"agree": 3, "disagree": 0}, "on_each_pair's_order": {"agree": 3, "disagree": 0}}, "r²SCAN+rVV10 against rev-vdW-DF2": {"on_each_member's_sign": {"agree": 3, "disagree": 0}, "on_each_pair's_order": {"agree": 3, "disagree": 0}, "mean_difference": 0.0433, "mean_absolute_difference_as_percent_of_the_mean_size": 5.8, "mean_absolute_difference_in_changes_between_members_as_percent_of_their_mean_size": 40.5}, "optB88-vdW against rev-vdW-DF2": {"on_each_member's_sign": {"agree": 3, "disagree": 0}, "on_each_pair's_order": {"agree": 3, "disagree": 0}, "mean_difference": 0.0833, "mean_absolute_difference_as_percent_of_the_mean_size": 6.3, "mean_absolute_difference_in_changes_between_members_as_percent_of_their_mean_size": 16.2}, "RPBE against rev-vdW-DF2": {"on_each_member's_sign": {"agree": 3, "disagree": 0}, "on_each_pair's_order": {"agree": 3, "disagree": 0}, "mean_difference": 0.247, "mean_absolute_difference_as_percent_of_the_mean_size": 18.6, "mean_absolute_difference_in_changes_between_members_as_percent_of_their_mean_size": 62.2}}}]}